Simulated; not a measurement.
{"fragment": "F", "formula": "F", "covered_by": "F*, 6 in the cell, or 5.4 a nm²", "face": "Mo(321)", "about": "Part of a network of reactions for the thermal atomic layer deposition of Mo on itself. The slab was cut from the crystal at rev-vdW-DF2's lattice (a = 3.149 Å), and is 8.2 Å thick, with its lowest 45% of atoms held. It has narrow (110) terraces, between close-packed steps. In rev-vdW-DF2's tests of this slab with Cl, CO and an adatom, a finer k-mesh than the energies' moved an energy of adsorption by up to 0.02 eV (0.9%), a wider cell (where the site was the same) by 0.010 eV (0.5%), and more held layers by 0.007 eV (0.4%), where the percentages are of those energies' mean size.", "method": "Plane-wave PAW DFT in our DFT code. rev-vdW-DF2 made the structures and vibrations, from starts that learned potentials proposed, and r²SCAN+rVV10, optB88-vdW and RPBE are single points on those structures. optB88-vdW is close kin to rev-vdW-DF2, so their agreement shows little. RPBE has no dispersion, so it binds large fragments too weakly, to the slab and to each other. A star marks what is adsorbed. Energies are electronic, with no zero-point energy unless they say so. PET-MAD ran with D3 dispersion. The slab is Mo66, with its lowest 30 atoms held, in a cell of 1.11 nm² by 22.5 Å, with a dipole correction. Its k-mesh is 2×2 shifted for structures and 3×3 for energies, which are extrapolated from a Gaussian smearing of 0.2 eV. Each energy had a search for lower electronic states. rev-vdW-DF2's also tested for a magnet, and the other methods have spin only where it found one. In a bond or a structure the slab's atoms are marked (s) and the layer's (l), and z is from the slab's highest atom under the layer alone. Atoms count as bonded within 1.22 times the sum of their covalent radii plus 0.1 Å, and hollows of different stacking aren't told apart. Wavenumbers are with the slab held still, so by the reduced mass the stretch of a bond to one of its atoms is too low, by up to about half where that atom is much the lighter. The layer is held still too, so the stretch of a heavy atom's bond to one of its light atoms can be several times too low. The layer's copies are spectators, and whatever the equation names is added to them. Every structure has that same count, which stay whole on the slab but are arranged anew, and its energy is taken against the layer alone, as its own search arranged it, which needn't be the lowest way. What is added can squeeze the spectators into the rest of a small cell, which can cost more than on a wide face at this coverage. Only a metal atom that is added, bare or in a complex, may bond to spectators, and not if one of its ligands is their like. Any other bond to one counts as another species, and so as another step. Whether such a layer would form, or last at a process's temperature, isn't tested here.", "the_layer_alone_in_rev-vdW-DF2": {"copies_by_their_bonds": {"F to 2 Mo": 6}}, "known_errors": ["Against 9 binding energies of H, O and small molecules on Ru, Rh and Ir, derived from measurements, the mean absolute error was 0.33 eV (29% of the mean size) in rev-vdW-DF2, 0.49 (43%) in r²SCAN+rVV10, 0.33 (29%) in optB88-vdW and 0.29 (25%) in RPBE. In rev-vdW-DF2, all of them were too strong. RPBE's error is mostly that of NH₃ and two alkanes, which it binds too weakly or not at all. In rev-vdW-DF2, 7 differences between them of over 0.2 eV (0.61 on average) were 25% off, and 100% had the right sign. So rev-vdW-DF2 missed our pass mark (0.2 eV and 25%, with differences under 50% off and 85% right in sign). Trends between faces are barely tested. No measured case had a halogen, a precursor or a large ligand, or was on Mo or a compound.", "That check is of clean faces. Among spectators only two values were checked, water's binding among O on Ru and CO's barrier to burning among O on Rh (with 0.44 of a layer, against the measured 0.5), and the mean absolute error was 0.18 eV (20% of the mean size) in rev-vdW-DF2, 0.33 (37%) in r²SCAN+rVV10, 0.18 (21%) in optB88-vdW and 0.27 (30%) in RPBE. These are too few for a pass.", "A lower arrangement may exist. A fragment that is no step's reactant has seldom had such a start.", "Of 161 random states and tops on covered faces, a search twice as long from another seed found one lower by over 0.1 eV for 29 (18%), by 1.12 eV at most, and only a higher one for 25. It found one for 1 of the 2 that had none.", "In 14 random cases with no spin in the narrower cells, VASP's r²SCAN+rVV10 gave the saddles' heights over their two ends within 0.008 eV of this program's on average (1.0% of their mean size), and 0.04 eV at worst."], "search": "The learned potential PET-MAD relaxed 68 starts, and then 32 changes to the lowest. Another learned potential relaxed the lowest again. DFT relaxed 5 of the proposed structures.", "reaction": "F(g) → F*", "its_energy_eV": {"covered": {"rev-vdW-DF2": -5.12, "r²SCAN+rVV10": -5.08, "optB88-vdW": -5.12, "RPBE": -4.5, "range": "0.62 eV, 13% of their mean size (0.04 eV without RPBE)", "signs": "agree"}, "clean": {"rev-vdW-DF2": -5.81, "r²SCAN+rVV10": -5.81, "optB88-vdW": -5.79, "RPBE": -5.36}}, "rise_from_the_clean_face_eV": {"rev-vdW-DF2": 0.69, "r²SCAN+rVV10": 0.72, "optB88-vdW": 0.68, "RPBE": 0.86, "range": "0.18 eV, 24% of their mean size (0.04 eV without RPBE)", "signs": "agree"}, "in_rev-vdW-DF2": {"bonded": "F to 3 Mo", "bonded_on_the_clean_face": "F to 2 Mo", "bonds_to_the_slab_Å": {"F1–Mo(s)": [2.12, 2.25, 2.42]}, "bader_charge_e": -0.72, "work_function_eV": {"the_layer_alone": 5.57, "with_it": 5.58}, "wavenumbers_cm-1": "135 221 373", "to_the_nearest_spectators_Å": ["F1–F(l) 3.32", "F1–F(l) 4.04", "F1–F(l) 4.20"], "structure_Å": "F1 0.00 0.00 0.32; Mo(s) -1.20 -0.87 -1.60; Mo(s) -0.13 1.74 -0.88; Mo(s) 1.87 -0.26 -0.90; F(l) -1.97 -2.38 1.53; F(l) 2.07 3.25 1.53; F(l) -3.98 -0.54 1.54"}, "run_times": ["a search for a fragment's layers with the learned potential PET-MAD (92 atoms): 2,393 s on 16 vCPUs (AMD EPYC).", "anneals by molecular dynamics, and relaxations with a learned potential, and not DFT (72 atoms): 98 s on one shared H100.", "relaxations with a learned potential, and not DFT, 2 runs (72 to 73 atoms): 1 s each on one shared H100.", "rev-vdW-DF2 relaxation of a slab in our DFT code, 9 runs (72 to 73 atoms): 55 to 101 s each on 16 vCPUs (AMD EPYC, Intel Xeon).", "rev-vdW-DF2 single point on a slab in our DFT code, with a search for lower electronic states, 5 runs (72 to 73 atoms): 23 to 425 s each on 16 vCPUs (AMD EPYC, Intel Xeon).", "a search for a fragment's poses with the learned potential PET-MAD (67 atoms): 35 s on 16 vCPUs (AMD EPYC).", "a search for a fragment's poses among spectators with the learned potential PET-MAD (73 atoms): 307 s on 16 vCPUs (Intel Xeon).", "r²SCAN+rVV10 single point on a slab in our DFT code, with a search for lower electronic states, 2 runs (72 to 73 atoms): 137 to 280 s each on 16 vCPUs (AMD EPYC, Intel Xeon).", "optB88-vdW single point on a slab in our DFT code, with a search for lower electronic states, 2 runs (72 to 73 atoms): 60 to 79 s each on 16 vCPUs (AMD EPYC, Intel Xeon).", "RPBE single point on a slab in our DFT code, with a search for lower electronic states, 2 runs (72 to 73 atoms): 28 to 45 s each on 16 vCPUs (AMD EPYC).", "rev-vdW-DF2 force constants of an adsorbate by finite differences in our DFT code (73 atoms): 63 s on 16 vCPUs (AMD EPYC)."]}